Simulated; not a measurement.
{"reaction": "ReCp(CO)2(OH2) → ReCp(CO)(OH2) + CO", "what": "Loss of CO from aquadicarbonyl(cyclopentadienyl)rhenium as a neutral molecule, in the gas", "ligands": {"Cp": "cyclopentadienyl", "CO": "carbonyl", "OH2": "aqua"}, "about": "Each species is calculated as one uncharged molecule in vacuum, in its lowest form found, whatever its form in a real solid, liquid or vapour. Molecules are chosen to fill series, and some have never been made.", "series": ["Loss of CO from ReCp(CO)2Z (Z neutral) as a neutral molecule, in the gas"], "method": {"program": "The DFT code, in Gaussian basis sets, with all electrons and scalar relativity (X2C).", "structures": "Shapes, conformers and spins were searched with the learned potential OrbMol-v2. The lowest few of each spin were then relaxed in PBE0-D3(BJ), which also gave the harmonic vibrations. That used x2c-TZVPPall on C and H, and the energies' basis on other atoms.", "energies": "Single points on those structures, each with a search for lower electronic states, in x2c-TZVPPall (quadruple zeta from K on) with added diffuse functions, and with no counterpoise correction. Open shells are unrestricted, and so is a singlet where that lowers it. Each species has the spin that is lowest in ωB97M-V, which is the main method. ωB97M(2) is a double hybrid. Its second-order term can fail badly for a partly filled d shell, above all in the first row.", "CCSD(T)": "On restricted Hartree–Fock orbitals, in x2c-TZVPPall, plus MP2's change on going to x2c-QZVPPall with added diffuse functions. Hf to Hg instead have cc-pwCVTZ-PP and cc-pwCVQZ-PP, with core potentials. The valence is correlated, with any shells just under it, and the rest is frozen. It isn't extrapolated to a complete basis.", "thermal_terms": "An ideal gas at 1 bar, of rigid rotors with PBE0-D3(BJ)'s unscaled harmonic vibrations. The entropy of modes under about 100 cm⁻¹ is damped by Grimme's formula. Only one conformer counts, so entropies and free energies of floppy molecules are rough. All the methods share these terms, and the spin–orbit shift.", "charges_and_bond_orders": "Intrinsic charges and spin populations come from the DFT code's own form of intrinsic atomic orbitals, and bond orders are Wiberg–Mayer indices in similar orbitals.", "spin_orbit_coupling": "Its shift is that of self-consistent two-component PBE0, in a triple-zeta basis with spin–orbit core potentials on heavy atoms. A light degenerate radical has its first-order lowering instead, and a free F, Cl or Br atom has its hydride's shift plus that lowering (an atom's from the DFT code's built-in PBE atom)."}, "check_against_measurements": "This reaction counts as unchecked, as the check had too few cases like it. On 25 measured binding enthalpies of neutral ligands (mostly CO on transition metals, and amines and ethers on group 13), ωB97M-V is off by a mean of 13 kJ/mol (12%), and misses the marks that were set beforehand.", "check_of_the_search": "Of 139 random reactions that were searched again, with 2.5 times the effort and other random starts, 0 of 263 species and 2 of 32 saddles came out over 4 kJ/mol lower. The largest fall in a barrier was 41 kJ/mol (13%). The reaction enthalpies moved by a mean of 0.1 kJ/mol (0.04%). That leaves out 1 whose repeat hadn't ended.", "products_less_reactants": {"enthalpy_at_298_K_kJ_per_mol": {"ωB97M-V": 248.9, "PBE0-D3(BJ)": 280.4, "r²SCAN-D4": 291.7, "ωB97M(2)": 257.7, "CCSD(T)": 243.9}, "agreement": "The 5 values agree on its sign. They span 48 kJ/mol, or 19% of ωB97M-V's.", "its_parts_kJ_per_mol": {"ωB97M-V electronic energy": 259.8, "spin–orbit shift": -2.7, "PBE0-D3(BJ) zero-point energy": -11.7, "heating to 298 K": 3.5}, "PBE0-D3(BJ)_entropy_at_298_K_J_per_mol_K": 166, "ωB97M-V_Gibbs_energy_at_1_bar_kJ_per_mol": {"298 K": 199, "500 K": 165, "700 K": 131}, "D3(BJ)_dispersion's_part_of_PBE0's_value_kJ_per_mol": 10.2}, "the_broken_bond_in_PBE0-D3(BJ)": {"ligand": "CO", "distances_Å": {"Re–C": 1.885}, "bond_order": 1.31, "relaxed_force_constant_N_per_m": 412, "ligand's_intrinsic_charge_e": -0.22, "ligand's_Bader_charge_e": -0.43, "electronic_energy_to_part_the_unrelaxed_fragments_kJ_per_mol": 359, "their_relaxation_afterwards_kJ_per_mol": {"the rest": -60, "the ligand": -7}}, "ceilings_on_the_rate": {"method": "A rough ceiling, as no path was searched: the equilibrium constant, times the rate at which the two products would rejoin if every collision of hard spheres 5 Å across did so, and at most kT/h. A barrier to rejoining, a change of spin or the need to line up makes the real rate lower, perhaps by powers of ten. It's the forward rate alone, in the high-pressure limit, so a small molecule at a reactor's pressure can be far slower, and a surface far faster. The rates aren't checked against measurements, and an error of 10 kJ/mol changes one 8-fold at 300 °C. The methods share their entropies, whose error can be tenfold too, and isn't in the spread.", "200 °C": {"log10_of_the_rate_per_s": {"ωB97M-V": -8.8, "PBE0-D3(BJ)": -12.3, "r²SCAN-D4": -13.6, "ωB97M(2)": -9.8, "CCSD(T)": -8.3}, "spread_across_methods_in_powers_of_ten": 5.3, "in_ωB97M-V": {"set_by": "the products' parting", "ΔH_kJ_per_mol": 248, "log10_of_the_prefactor_of_exp(−ΔH/RT)_per_s": 18.6}}, "300 °C": {"log10_of_the_rate_per_s": {"ωB97M-V": -4.1, "PBE0-D3(BJ)": -6.9, "r²SCAN-D4": -8.0, "ωB97M(2)": -4.9, "CCSD(T)": -3.6}, "spread_across_methods_in_powers_of_ten": 4.4, "in_ωB97M-V": {"set_by": "the products' parting", "ΔH_kJ_per_mol": 248, "log10_of_the_prefactor_of_exp(−ΔH/RT)_per_s": 18.5}}, "400 °C": {"log10_of_the_rate_per_s": {"ωB97M-V": -0.7, "PBE0-D3(BJ)": -3.2, "r²SCAN-D4": -4.0, "ωB97M(2)": -1.4, "CCSD(T)": -0.3}, "spread_across_methods_in_powers_of_ten": 3.7, "in_ωB97M-V": {"set_by": "the products' parting", "ΔH_kJ_per_mol": 247, "log10_of_the_prefactor_of_exp(−ΔH/RT)_per_s": 18.4}}}, "species": [{"species": "ReCp(CO)2(OH2)", "name": "aquadicarbonyl(cyclopentadienyl)rhenium", "formula": "C7H7O3Re", "spin": "singlet", "spins_tried": ["singlet", "triplet", "quintet"], "starts_relaxed": {"by the learned potential": 42, "by DFT, until clearly higher": 3}, "in_PBE0-D3(BJ)": {"bonds_to_the_centre": [{"ligand": "Cp", "count": 1, "binds": "by 5 of its 5 possible donor atoms", "distances_Å": {"Re–C": [2.206, 2.207, 2.299, 2.3, 2.318]}, "sum_of_those_bonds'_orders": 1.5, "ligand's_intrinsic_charge_e": -0.32}, {"ligand": "CO", "count": 2, "distances_Å": {"Re–C": 1.885}, "bond_order": 1.31, "relaxed_force_constant_N_per_m": 412, "ligand's_intrinsic_charge_e": -0.22}, {"ligand": "OH2", "count": 1, "distances_Å": {"Re–O": 2.247}, "bond_order": 0.3, "relaxed_force_constant_N_per_m": 107, "ligand's_intrinsic_charge_e": 0.18}], "angles_degrees": {"C–Re–C": [89], "C–Re–Cp": [125], "C–Re–O": [94], "Cp–Re–O": [122]}, "centre's_charge_e": {"intrinsic": 0.59, "Bader": 1.17}, "dipole_moment_D": 4.77, "highest_filled_level_eV": -5.66, "orbital_gap_eV": 4.29, "zero_point_energy_kJ_per_mol": 335.1, "entropy_at_298_K_J_per_mol_K": 446, "strongest_harmonic_infrared_bands_[cm⁻¹,km/mol]": [[532, 167], [1633, 95], [1973, 1271], [2034, 1050], [3938, 124]], "atoms_Å": "Re 0.000 0.000 0.000; C 1.606 1.512 -0.062; C 1.145 1.385 1.280; C -0.207 1.863 1.332; C -0.564 2.248 0.018; C 0.542 2.069 -0.847; H 2.601 1.289 -0.411; H 1.731 1.049 2.120; H -0.829 1.930 2.209; H -1.539 2.601 -0.284; H 0.582 2.318 -1.895; C 0.036 -1.385 1.279; O 0.124 -2.184 2.115; C 0.885 -1.148 -1.206; O 1.509 -1.797 -1.936; O -2.046 -0.546 -0.752; H -1.946 -1.029 -1.575; H -2.443 -1.157 -0.127"}}, {"species": "ReCp(CO)(OH2)", "name": "aqua(carbonyl)(cyclopentadienyl)rhenium", "formula": "C6H7O2Re", "spin": "singlet", "spins_tried": ["singlet", "triplet", "quintet"], "starts_relaxed": {"by the learned potential": 72, "by DFT, until clearly higher": 4}, "in_PBE0-D3(BJ)": {"bonds_to_the_centre": [{"ligand": "Cp", "count": 1, "binds": "by 5 of its 5 possible donor atoms", "distances_Å": {"Re–C": [2.161, 2.168, 2.168, 2.256, 2.258]}, "sum_of_those_bonds'_orders": 2.16, "ligand's_intrinsic_charge_e": -0.3}, {"ligand": "CO", "count": 1, "distances_Å": {"Re–C": 1.872}, "bond_order": 1.42, "relaxed_force_constant_N_per_m": 405, "ligand's_intrinsic_charge_e": -0.28}, {"ligand": "OH2", "count": 1, "distances_Å": {"Re–O": 2.14}, "bond_order": 0.34, "relaxed_force_constant_N_per_m": 113, "ligand's_intrinsic_charge_e": 0.19}], "angles_degrees": {"C–Re–Cp": [122], "C–Re–O": [98], "Cp–Re–O": [141]}, "centre's_charge_e": {"intrinsic": 0.38, "Bader": 0.91}, "dipole_moment_D": 6.33, "highest_filled_level_eV": -4.74, "orbital_gap_eV": 3.38, "zero_point_energy_kJ_per_mol": 310.0, "entropy_at_298_K_J_per_mol_K": 414, "strongest_harmonic_infrared_bands_[cm⁻¹,km/mol]": [[226, 166], [1626, 92], [1963, 1338], [3846, 92], [3938, 164]], "atoms_Å": "Re 0.000 0.000 0.000; C -0.756 1.700 1.113; C -0.423 2.116 -0.212; C 0.971 1.884 -0.420; C 1.522 1.444 0.836; C 0.472 1.327 1.762; H -1.725 1.771 1.578; H -1.118 2.482 -0.951; H 1.530 2.127 -1.309; H 2.560 1.211 1.016; H 0.558 0.981 2.782; C -1.249 -0.306 -1.361; O -2.052 -0.300 -2.207; O 0.646 -2.024 0.256; H 1.468 -2.277 0.682; H 0.441 -2.651 -0.439"}}, {"species": "CO", "name": "carbon monoxide", "formula": "CO", "smiles": "[C-]#[O+]", "spin": "singlet"}], "run_times": ["search over shapes, conformers and spins, with the learned potential OrbMol-v2, 3 runs (2 to 18 atoms): 11 to 236 s each on 4 vCPUs (AMD EPYC, Intel Xeon).", "PBE0-D3(BJ) relaxations and vibrations, in the DFT code, 2 runs (16 to 18 atoms): 1,535 to 1,924 s each on 8 vCPUs (AMD EPYC).", "single points in four functionals, with PBE0's charges and bond orders, in the DFT code, 2 runs (16 to 18 atoms): 270 to 807 s each on 8 vCPUs (AMD EPYC).", "PBE0-D3(BJ) relaxations and vibrations, in the DFT code (2 atoms): 6 s on 4 vCPUs (AMD EPYC).", "single points in four functionals, with PBE0's charges and bond orders, in the DFT code (2 atoms): 9 s on 4 vCPUs (AMD EPYC).", "PBE0 single points without and with spin–orbit coupling, in the DFT code, 2 runs (16 to 18 atoms): 21 to 39 s each on 8 vCPUs (AMD EPYC).", "CCSD(T) in a triple-zeta basis, and MP2 in a quadruple-zeta one, in the DFT code (18 atoms): 25 s on one H200.", "CCSD(T) in a triple-zeta basis, and MP2 in a quadruple-zeta one, in the DFT code (16 atoms): 470 s on 32 vCPUs (AMD EPYC).", "PBE0 single points without and with spin–orbit coupling, in the DFT code (2 atoms): 3 s on 4 vCPUs (AMD EPYC).", "CCSD(T) in a triple-zeta basis, and MP2 in a quadruple-zeta one, in the DFT code (2 atoms): 3 s on 4 vCPUs (AMD EPYC).", "PBE0-D3(BJ) single points of the two unrelaxed fragments, in the DFT code (16 atoms): 92 s on 8 vCPUs (AMD EPYC)."]}